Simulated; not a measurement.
{"formula": "Y4Ti3GeO14", "space_group": "R-3m", "property": "point defect", "of": {"defect": "N on O's site", "site": ["O", "18h", 0.1362, 0.8638, 0.6949]}, "method": {"name": "HSE06 supercell at one k-point, with the atoms held where r²SCAN left them after a search in PBEsol, and corrected for its size", "program": "VASP 6.6.1, with our DFT code for the band gap and the permittivities, and pydefect 0.10.1 for the correction"}, "notes": ["In such a compound of Ti, HSE06's gap may be too wide as well as too narrow, and the levels' depths err with it.", "The remaining notes are on the crystal's structure and ground state.", "In a wide-gap oxide of Ti, V, Nb, Ta, Mo or W, the gap in r²SCAN is typically 0 to 15% below the measured edge of absorption, by our tests."], "caution": "Some of these results are doubtful; see the notes after them.", "values": {"host_band_gap_eV": 4.49, "stable_charges": null, "transition_levels": [{"charges": "+3/+2", "above_valence_band_eV": 1.89, "below_conduction_band_eV": 2.6}, {"charges": "+2/-1", "above_valence_band_eV": null, "below_conduction_band_eV": null}]}, "structure": {"cell": {"a": 7.116, "c": 17.373}, "sites": [["Y", "3a", 0, 0, 0], ["Y", "9d", 0.5, 0, 0.5], ["Ti", "9e", 0.5, 0, 0], ["Ge", "3b", 0, 0, 0.5], ["O", "6c", 0, 0, 0.1255], ["O", "18h", 0.132, 0.868, 0.4435], ["O", "18h", 0.1362, 0.8638, 0.6949]], "relaxed_in": "r²SCAN", "starting_structure": "a guess, made by putting other elements into another crystal's structure, and relaxing or resizing it with learned potentials"}, "ground_state": {"method": "r²SCAN", "program": "our DFT code", "energy_above_hull_meV_per_atom": 6, "magnetic_order": "none"}, "notes_on_the_results": {"notes": ["Charges from +3 to −1 were calculated, in a supercell of 88 atoms whose images lie 10.1 Å apart. There, at one mean-value k-point, away from Γ, VASP relaxed 18 defect structures with PBEsol, and then, with r²SCAN, the best at each charge that the defect held. A relaxation stops, often at its first step in the second functional, once it is predicted to gain under 4 meV more in the first or 8 meV in the second, and that gain is counted. One that runs out of steps may have up to 50 meV left. The size correction (after Kumagai and Oba) uses a static permittivity of 42 to 103 by axis. Of three sites it is on the one that is lowest at a charge of −1, by 0.07 and 0.50 eV in PBEsol. Its other charges were started only there, and on another site its levels may differ.", "VASP then ran HSE06 on five of the defect's structures and on the perfect cell, with the atoms held. Those are the states that were stable in r²SCAN or might become so, and the hybrid hasn't tested any other charge. The valence-band top is the perfect cell's highest level, moved by r²SCAN's step from its k-point to the true top, and the gap of 4.5 eV is HSE06's by our DFT code.", "The study in r²SCAN has these doubts. The closed shell at a charge of +1 came out unstable beside a stable open one, from whose structure it wasn't started. So a lower form or spin of it may have been missed, and its energy and levels aren't settled. The hybrid ran only on its structures, so a level beside a charge of +1 isn't settled here either.", "As the Fermi level rises through the gap, the defect's charge seems to go from +3 to +2, then −1. (+3/+2) lies 1.89 eV above the valence-band top and 2.60 eV below the conduction-band bottom. (+2/−1) isn't settled, and came out 1.99 eV above the valence-band top and 2.50 eV below the conduction-band bottom. It takes more than one electron at once (negative U), and there the charge +1 lies 0.29 eV higher and 0 lies 0.59 eV higher.", "Counting from the valence-band top, the study from r²SCAN's energies, in the same gap, has (+3/+2) at 1.61 eV; (+2/−1) at 1.88 eV. Not all of that study's levels are settled.", "At a charge of −1, it has 2 Ti at 1.87 Å and 2 Y at 2.42 Å, where O had 2 Ti at 1.96 Å and 2 Y at 2.43 to 2.48 Å. At a charge of +2, with one unpaired electron and 61% of the atoms' spin on one N, it has 1 O at 1.35 Å and 2 Ti at 1.99 to 2.09 Å, where O had 2 Ti at 1.96 Å and 2 Y at 2.43 to 2.48 Å (of which 2 Y are now 3.14 to 3.62 Å away), and lies 1.0 Å off the site, and one O atom has moved 0.7 Å towards the defect's site. At a charge of +3, it has 2 O at 1.45 Å, 1 Ti at 1.97 Å and 1 Y at 2.39 Å, where O had 2 Ti at 1.96 Å and 2 Y at 2.43 to 2.48 Å (of which 1 Y is now 3.08 Å away and 1 Ti is now 3.32 Å away), and lies 1.3 Å off the site, and one O atom has moved 0.9 Å towards the defect's site.", "At a charge of +3, HSE06 leaves a force of 0.9 eV/Å, net of any in the perfect cell, on an atom, so that state might gain up to some tenths of an eV by relaxing.", "No charge more positive than +3 was calculated, though it may reach one, so a level may be missing. Only the nearest neighbours are listed, so longer bonds may be left out."], "on_the_method": {"known_error": "Only two deep acceptors' levels were checked, which were 0.06 and 0.13 eV deeper than measured."}}, "run_times": {"this_property": ["Our DFT code, r²SCAN single point (22 atoms, 50 k-points): 5 s on 4 vCPUs (AMD EPYC).", "Our DFT code, HSE06 single point with band energies (22 atoms, 3×3×3 k-mesh, bands at 2 k-points): 47 s on 16 vCPUs (AMD EPYC).", "Our DFT code, r²SCAN single point with band energies (22 atoms, 4×4×4 k-mesh, bands at 4 k-points): 7 s on 4 vCPUs (AMD EPYC).", "Our DFT code, r²SCAN DFPT Γ-point phonons, permittivity and Born charges with their ground state (22 atoms, 50 k-points, further k-points of its own for the field's response): 40 s on 16 vCPUs (AMD EPYC).", "pydefect, finite-size charge corrections, 23 runs: 2 to 4 s each on 4 vCPUs, summing to 53 s.", "Its runs, timed or not, include those on the perfect crystal, and the semilocal search for the defect's structures."]}}